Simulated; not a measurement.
{"subject": "Diffusion of one Au adatom at a B step (with a triangular microfacet) of Ru(0001)", "series": ["Adatoms at a B step (with a triangular microfacet) of Ru(0001), in which the adatom changes", "Au adatoms at a B step (with a triangular microfacet) of metals' close-packed faces, in which the substrate's metal changes"], "substrate": "The cell has Ru₁₀₈ and one adatom, in 8.07 × 19.12 Å at 90°, and is 24.6 Å high. It was cut from the hcp crystal (a = 2.691 Å in PBEsol, and r²SCAN+rVV10's c/a of 1.577), with close-packed rows along x, and its lowest 54 atoms are held. The slab is the vicinal (1 0 -1 8) face, whose straight steps have no kinks and lie only four or five rows apart. The clean slab was relaxed in each semilocal method, also from one random shake, which found nothing lower by over 0.02 eV. No other reconstruction was tried, whatever the real face does.", "method": {"PBEsol": "Plane-wave PAW in the DFT code, with a cutoff of 420 eV (the middle of a smooth one), 4 × 2 k-points shifted off Γ, Gaussian smearing of 0.15 eV extrapolated to zero, and a dipole correction. Sites and saddles were run without spin, unless a test of each found a lower magnetic state. Each site and saddle is converged to 0.03 eV/Å on DFT's own forces, and each saddle's DFT curvature along its path is negative or nearly zero, unless a doubt says otherwise. Forces had an SCF tolerance of 1e-6 eV an atom, which is looser than the default. Each energy had the default, and the program's search for lower electronic states. In a magnetic slab that search keeps the order of the slab's moments.", "r²SCAN+rVV10": "Converged in the same way at its own lattice constant (+0.2%), with a cutoff of 450 eV. Its points began at PBEsol's, and it had no search of its own for other sites or paths.", "RPBE": "Converged in the same way at its own lattice constant (+1.6%), with a cutoff of 420 eV. Its points began at PBEsol's, and it had no search of its own for other sites or paths.", "search": "The learned potential PET-MAD-S v1.6.0 and then PET-OMAD-S v1.0.0, corrected to this case's 34 PBEsol points, proposed the structures. From 17 unlike places it found 8 sites and traced 5 paths between sites, and 3 exchanges with one surface atom, of which DFT followed the lowest if it came within about 0.6 eV of the hops. Every energy here is DFT's, but which sites a saddle joins, and the stability of each point in other directions, rest on that corrected potential. An exchange that DFT didn't follow can still end far below the adatom's lowest site.", "left_out": "The energies have no zero-point or thermal part, and no spin–orbit coupling. The cell is neutral, and the surface has no defects but those named."}, "known_errors": ["Against 5 measured barriers along steps, r²SCAN+rVV10's median error is 35% (0.27 eV), and against 10 measured Ehrlich–Schwoebel barriers it is 0.15 eV (120% of their mean size), with 0.68 eV the worst. PBEsol's are 39% and 136%, and RPBE's 30% and 98%. Always guessing the median measured value would err by 18% and 0.05 eV (44%), so both miss our marks. It was noticed afterwards that one measured descent probably counts from a trap at the step's brink. Counted so, r²SCAN+rVV10's median error falls to 0.10 eV (85%), which still misses. Real steps have kinks, at which descent can be easier. On flat faces, mostly of metals, r²SCAN+rVV10's barriers have a median error of 26% against 87 measurements, which misses our mark of 20%.", "Against 26 measured adsorption energies of metal atoms, nearly all on metals, r²SCAN+rVV10's median error is 26% (0.53 eV; always guessing the measured median gives 15%), and it binds too strongly in 21. That misses our mark of 10%.", "A harder search from other starts, begun on another potential, was made for 7 random cases of this sort (1 slower one had not ended, and may do worse). It changed none of 27 barriers by over 0.03 eV, and 1 more had a value in only one of the searches. Rearranged structures are only met by chance, and it met one over 0.1 eV below the usual search's lowest in none of those cases.", "In 4 random cases at steps, one more layer with a finer k-mesh and more vacuum changed barriers by a mean of 0.02 eV (4% of their mean size) and at most 0.05 eV, and adsorption energies by a mean of 0.01 eV (1% or less of their mean size) and at most 0.01 eV. It changed one case's Ehrlich–Schwoebel barriers by more, from +0.09 to -0.06 eV by a hop, and from -0.07 to -0.16 by exchange. Wider terraces weren't tried. "], "meanings": "An adsorption energy is from the clean slab and the free atom, and is negative where the atom binds. The terrace's hop runs along the step, between the first and second rows behind the edge's own. A barrier for descending counts from the lowest site at the brink, or from the terrace's if the brink has none. An Ehrlich–Schwoebel barrier is the descent's saddle less that of the terrace's hop. In an exchange the adatom takes the place of an atom of the edge, and pushes it out to the step's foot. Exchange on the terrace and along the foot isn't covered, though on some (100) faces it is the terrace's easier move.", "doubts": ["Some of these results are doubtful; see the notes after them."], "energies_eV": {"barrier for hopping on the terrace": {"PBEsol": 0.126, "r²SCAN+rVV10": 0.123, "RPBE": 0.098}, "barrier for hopping along the step's foot": {"PBEsol": 0.538, "r²SCAN+rVV10": 0.489, "RPBE": 0.384}, "barrier for descending by a hop": {"PBEsol": 0.424, "r²SCAN+rVV10": 0.412, "RPBE": 0.307}, "Ehrlich–Schwoebel barrier, by a hop": {"PBEsol": 0.309, "r²SCAN+rVV10": 0.315, "RPBE": 0.213}, "energy at the step's foot, from the terrace": {"PBEsol": -0.575, "r²SCAN+rVV10": -0.538, "RPBE": -0.329}, "adsorption energy at the step's foot": {"PBEsol": -4.211, "r²SCAN+rVV10": -4.254, "RPBE": -3.045}}, "agreement_between_methods": ["The barrier for hopping along the step's foot spans 0.154 eV among these 3 methods, or 33% of their mean size.", "The adsorption energy at the step's foot spans 1.209 eV among these 3 methods, or 32% of their mean size.", "They agree on the sign of each energy that more than one of them gives."], "rates_per_second": {"about": "At 25, 100, 250 and 400 °C, for crossing one copy of that saddle from the site that its barrier counts from, by transition-state theory with no tunnelling or recrossing. Every method takes PBEsol's prefactors, which treat the adatom alone, on a held slab, as a quantum harmonic oscillator. The prefactors haven't been checked against measurements, and an error of 0.1 eV in a barrier changes a rate 49-fold at 25 °C and 5.6-fold at 400 °C.", "hopping on the terrace": {"prefactor": "1.1e12, 1.1e12, 1.1e12, 1.1e12 (from vibrations of 1.4, 1.5 and 3.6 THz at the site, and 1.9 and 3.7 THz across the saddle)", "note": "The barrier is under 3 kT from 250 °C in PBEsol, r²SCAN+rVV10 and RPBE. The motion is then no longer by separate hops, and the rate is only a scale.", "PBEsol": "8.2e9, 2.2e10, 6.8e10, 1.3e11", "r²SCAN+rVV10": "9.2e9, 2.4e10, 7.2e10, 1.3e11", "RPBE": "2.4e10, 5.3e10, 1.3e11, 2.0e11", "fastest_over_slowest": "3, 2.4, 1.9, 1.6"}, "hopping along the step's foot": {"prefactor": "1.3e12, 1.3e12, 1.3e12, 1.3e12 (from vibrations of 1.4, 2.5 and 3.3 THz at the site, and 2.9 and 3.1 THz across the saddle)", "PBEsol": "1.1e3, 7.2e4, 8.7e6, 1.2e8", "r²SCAN+rVV10": "7.2e3, 3.3e5, 2.6e7, 2.9e8", "RPBE": "4.3e5, 8.7e6, 2.7e8, 1.8e9", "fastest_over_slowest": "4.0e2, 1.2e2, 30, 14"}, "descending by a hop": {"prefactor": "1.0e12, 1.0e12, 1.0e12, 1.0e12 (from vibrations of 1.4, 1.4 and 3.7 THz at the site, and 2.0 and 3.5 THz across the saddle)", "PBEsol": "6.8e4, 1.9e6, 8.2e7, 6.7e8", "r²SCAN+rVV10": "1.1e5, 2.7e6, 1.1e8, 8.2e8", "RPBE": "6.5e6, 7.1e7, 1.1e9, 5.0e9", "fastest_over_slowest": "95, 38, 13, 7.5"}}, "sites_and_saddles_in_PBEsol": {"terrace site": {"nearest_neighbours_A": "3 Ru at 2.66", "distance_beyond_the_edge's_row_A": -3.75, "height_over_the_edge's_row_A": 2.17, "most_displaced_atom_of_the_slab": "Ru, by 0.03 Å", "adatom's_Bader_charge_e": -0.26, "adatom's_Hirshfeld_moment_muB": 0.0, "change_in_the_work_function_eV": -0.13, "atoms_around_the_adatom_A": "Au 0.00 0.00 0.00; Ru 1.36 -0.33 -2.26; Ru 0.00 2.01 -1.74; Ru -1.37 -0.33 -2.26; Ru 2.69 1.99 -1.75; Ru -2.70 1.99 -1.75; Ru 0.00 -2.58 -2.77; Ru 0.00 0.91 -4.09"}, "saddle on the terrace": {"energy_over_the_terrace_site_eV": 0.126, "nearest_neighbours_A": "2 Ru at 2.60", "distance_beyond_the_edge's_row_A": -3.35, "height_over_the_edge's_row_A": 2.2, "most_displaced_atom_of_the_slab": "Ru, by 0.05 Å", "adatom's_Bader_charge_e": -0.26, "adatom's_Hirshfeld_moment_muB": 0.0, "change_in_the_work_function_eV": -0.13, "adatom's_rough_share_of_the_motion_along_the_path": 0.99, "atoms_around_the_adatom_A": "Au 0.00 0.00 0.00; Ru -0.65 -0.72 -2.41; Ru 0.74 1.64 -1.88; Ru -1.96 1.59 -1.86; Ru 2.05 -0.69 -2.37; Ru -0.63 3.77 -1.41; Ru -3.33 -0.70 -2.39"}, "site at the brink": {"energy_over_the_terrace_site_eV": 0.011, "nearest_neighbours_A": "1 Ru at 2.66, 2 Ru at 2.67", "distance_beyond_the_edge's_row_A": -1.45, "height_over_the_edge's_row_A": 2.18, "most_displaced_atom_of_the_slab": "Ru, by 0.04 Å", "adatom's_Bader_charge_e": -0.27, "adatom's_Hirshfeld_moment_muB": 0.0, "change_in_the_work_function_eV": -0.11, "atoms_around_the_adatom_A": "Au 0.00 0.00 0.00; Ru 0.00 1.93 -1.82; Ru 1.36 -0.28 -2.28; Ru -1.36 -0.28 -2.28; Ru 2.70 1.91 -1.80; Ru -2.70 1.91 -1.80; Ru 0.00 -2.57 -2.79"}, "saddle of the descent by a hop": {"energy_over_the_terrace_site_eV": 0.435, "nearest_neighbours_A": "2 Ru at 2.57", "distance_beyond_the_edge's_row_A": 1.38, "height_over_the_edge's_row_A": 1.7, "most_displaced_atom_of_the_slab": "Ru, by 0.08 Å", "adatom's_Bader_charge_e": -0.28, "adatom's_Hirshfeld_moment_muB": 0.0, "change_in_the_work_function_eV": 0.01, "adatom's_rough_share_of_the_motion_along_the_path": 1.0, "atoms_around_the_adatom_A": "Au 0.00 0.00 0.00; Ru -1.41 -0.95 -1.93; Ru 1.41 -0.95 -1.93; Ru 0.00 0.38 -3.71; Ru 0.00 -3.12 -2.43; Ru -1.35 2.62 -3.28; Ru 1.35 2.62 -3.28"}, "site at the step's foot": {"energy_over_the_terrace_site_eV": -0.575, "nearest_neighbours_A": "1 Ru at 2.68, 2 Ru at 2.75, 2 Ru at 2.77", "distance_beyond_the_edge's_row_A": 2.41, "height_over_the_edge's_row_A": 0.17, "most_displaced_atom_of_the_slab": "Ru, by 0.06 Å", "adatom's_Bader_charge_e": -0.33, "adatom's_Hirshfeld_moment_muB": 0.0, "change_in_the_work_function_eV": 0.02, "atoms_around_the_adatom_A": "Au 0.00 0.00 0.00; Ru 0.00 -0.98 -2.49; Ru -1.36 1.30 -2.01; Ru 1.36 1.30 -2.01; Ru -1.36 -2.31 -0.67; Ru 1.36 -2.31 -0.67; Ru -2.70 -0.96 -2.44; Ru 2.70 -0.96 -2.44; Ru 0.00 3.59 -1.51"}, "saddle along the step's foot": {"energy_over_the_terrace_site_eV": -0.037, "nearest_neighbours_A": "1 Ru at 2.56, 1 Ru at 2.59", "distance_beyond_the_edge's_row_A": 2.52, "height_over_the_edge's_row_A": 0.33, "most_displaced_atom_of_the_slab": "Ru, by 0.06 Å", "adatom's_Bader_charge_e": -0.27, "adatom's_Hirshfeld_moment_muB": 0.0, "change_in_the_work_function_eV": 0.0, "adatom's_rough_share_of_the_motion_along_the_path": 0.98, "atoms_around_the_adatom_A": "Au 0.00 0.00 0.00; Ru 0.00 1.24 -2.24; Ru 0.00 -2.44 -0.85; Ru -1.35 -1.04 -2.62; Ru 1.35 -1.04 -2.62; Ru 2.69 1.21 -2.19; Ru -2.69 1.21 -2.19; Ru -2.69 -2.40 -0.86; Ru 2.69 -2.39 -0.86; Ru -1.34 3.52 -1.70; Ru 1.34 3.52 -1.70"}}, "clean_surface": {"work_function_eV": {"PBEsol": 4.85, "r²SCAN+rVV10": 4.81, "RPBE": 4.54}, "largest_Hirshfeld_moment_of_an_atom_muB": {"PBEsol": 0.0, "r²SCAN+rVV10": 0.88, "RPBE": 0.0}}, "free_atom": {"moment_muB": {"PBEsol": 1.0, "r²SCAN+rVV10": 1.0, "RPBE": 1.0}}, "notes_on_the_results": {"doubts": ["For the terrace site, saddle on the terrace and saddle of the descent by a hop, the program warned in r²SCAN+rVV10 that it couldn't confirm the electronic state as the lowest.", "The clean slab is magnetic in r²SCAN+rVV10 (up to 0.88 μB on an atom), but not in PBEsol and RPBE. That magnetism may be an error of the functional, which its values then carry."]}, "run_times": ["r²SCAN+rVV10 relaxation of a bulk metal in the DFT code (2 atoms): 12 s on 8 vCPUs (AMD EPYC).", "r²SCAN+rVV10 relaxation of a clean slab (108 atoms): 2,992 s on 32 vCPUs (AMD EPYC).", "PBEsol relaxation of a bulk metal in the DFT code (2 atoms): 8 s on 8 vCPUs (AMD EPYC).", "PBEsol relaxation of a clean slab, 2 runs (108 atoms): 155 to 531 s each on 16 vCPUs (AMD EPYC).", "search for sites and paths on the learned potential PET-MAD-S v1.6.0 (109 atoms): 315 s on 8 vCPUs (AMD EPYC).", "PBEsol single points that steer the search in the DFT code, 5 runs (109 atoms): 89 to 702 s each on 16 vCPUs (Intel Xeon).", "search for sites and paths on the learned potential PET-OMAD-S v1.0.0, corrected to the DFT points so far, 4 runs (109 atoms): 160 to 393 s each on 8 vCPUs (AMD EPYC).", "PBEsol points that settle a minimum, and its search for lower states, in the DFT code, 4 runs (109 atoms): 653 to 918 s each on 16 vCPUs (Intel Xeon).", "PBEsol points that settle a saddle, and its search for lower states, in the DFT code, 3 runs (109 atoms): 792 to 2,136 s each on 16 vCPUs (AMD EPYC, Intel Xeon).", "PBEsol single point of a clean slab, with the search for lower states, in the DFT code (108 atoms): 461 s on 16 vCPUs (AMD EPYC).", "PBEsol states of a free atom in the DFT code (1 atoms): 10 s on 8 vCPUs (AMD EPYC).", "PBEsol single points for the adatom's vibrations in the DFT code, 6 runs (109 atoms): 447 to 762 s each on 16 vCPUs (AMD EPYC 9755, Intel Xeon).", "r²SCAN+rVV10 single point of a clean slab, with the search for lower states, in the DFT code (108 atoms): 7,293 s on 16 vCPUs (AMD EPYC).", "r²SCAN+rVV10 states of a free atom in the DFT code (1 atoms): 21 s on 8 vCPUs (AMD EPYC).", "r²SCAN+rVV10 points that settle a minimum, and its search for lower states, in the DFT code, 3 runs (109 atoms): 2,661 to 3,606 s each on 32 vCPUs (AMD EPYC).", "r²SCAN+rVV10 points that settle a saddle, and its search for lower states, in the DFT code, 3 runs (109 atoms): 4,635 to 4,754 s each on 32 vCPUs (AMD EPYC, Intel Xeon).", "RPBE relaxation of a bulk metal in the DFT code (2 atoms): 8 s on 8 vCPUs (AMD EPYC).", "RPBE relaxation of a clean slab, 2 runs (108 atoms): 160 to 691 s each on 16 vCPUs (AMD EPYC).", "RPBE single point of a clean slab, with the search for lower states, in the DFT code (108 atoms): 752 s on 16 vCPUs (AMD EPYC).", "RPBE states of a free atom in the DFT code (1 atoms): 9 s on 8 vCPUs (AMD EPYC).", "RPBE points that settle a minimum, and its search for lower states, in the DFT code, 3 runs (109 atoms): 575 to 1,825 s each on 16 vCPUs (AMD EPYC, Intel Xeon).", "RPBE points that settle a saddle, and its search for lower states, in the DFT code, 3 runs (109 atoms): 689 to 943 s each on 16 vCPUs (AMD EPYC, Intel Xeon)."]}